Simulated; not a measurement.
{"series": "Pb through sheets with a six-atom hole (one ring) whose 6 rim atoms each carry one H", "what_changes": "the sheet", "about": "These values are gathered from the members' own records, and the series may have further members that aren't given here. A pair of members is compared in the methods that have both. The methods disagree on it if two put it in opposite orders, each by more than any stated margin, and it's otherwise too close to tell if one is within that margin. Signs are counted likewise. A percentage is null where the mean size is within the margin. Agreement between methods doesn't show that they're right.", "quantities": [{"quantity": "the barrier for one neutral atom to pass through, from where it lands on the upper face (0 where it falls into the opening; a low one can hide a deep trap, as it leaves out the energy to get away), in eV", "methods_and_checks": ["Plane-wave PAW DFT in our DFT code, on a neutral, free-standing sheet. r²SCAN+rVV10 (in TaS₂ and NbS₂, rev-vdW-DF2) relaxed the minima and paths, which the learned potential PET-MAD-S 1.6 proposed, and the other functionals are single points at its structures. The barriers are unchecked, as we found no measured one for a metal's passage through a known opening. Against related measurements, mostly on supported sheets or bulk crystals, r²SCAN+rVV10 missed two of our marks. Taking a top under the free atom's energy plus 0.3 eV as passable, it gave 4 of 5 reported outcomes (3 of them inferred with DFT's help), but not the only one that was blocked, Au at bilayer silica. For K on graphene it gave a binding 46% (0.46 eV) stronger, and a height just over 7% lower, than those on graphite, against marks of 25% and 7%. It met our marks on 6 bond lengths in graphene's holes (1.2% off on average; 4 are EXAFS fits of N-doped carbon powders) and on adatoms' sites and magnetism (5 of 6 right, but not Co's site). The search can miss a lower path or minimum. A second one, with other random starts and twice the effort, moved 5 of 58 random cases' barriers by over 0.1 eV: one down by 0.4 eV (53%), and four up by 8 to 14%. Another learned potential led DFT to a barrier over 0.1 eV lower in 2 of 27 (by 4 to 5%), and to such a deeper minimum in 1 of 28 (by 7% of its binding). Cells about twice as large moved 10 barriers by 0.05 eV on average (1.5% of their mean, but 45% of the smallest), and their binding energies by up to 7%, though the cases that depend most on the k-mesh weren't among them. In 4 cases VASP, on the same structures, differed by up to 0.02 eV in the barrier (at most 8%) and up to 0.13 eV in the binding energy (29% of that one)."], "members": [{"member": "graphene", "r²SCAN+rVV10": 1.92, "HSE06+rVV10": 2.09, "rev-vdW-DF2": 1.88, "RPBE": 1.97}, {"member": "monolayer h-BN", "note": "In r²SCAN+rVV10 the cell's moment is 2 μB at the upper landing and 0 at the top, so the barrier assumes that the spin changes freely on the way.", "r²SCAN+rVV10": 1.32, "HSE06+rVV10": 1.34, "rev-vdW-DF2": 1.09, "RPBE": 1.29}], "agreement": {"margin": 0.1, "all methods": {"on_each_member's_sign": {"agree": 2, "disagree": 0}, "on_each_pair's_order": {"agree": 1, "disagree": 0}}, "HSE06+rVV10 against r²SCAN+rVV10": {"on_each_member's_sign": {"agree": 2, "disagree": 0}, "on_each_pair's_order": {"agree": 1, "disagree": 0}, "mean_difference": 0.095, "mean_absolute_difference_as_percent_of_the_mean_size": 5.9, "mean_absolute_difference_in_changes_between_members_as_percent_of_their_mean_size": 25.0}, "rev-vdW-DF2 against r²SCAN+rVV10": {"on_each_member's_sign": {"agree": 2, "disagree": 0}, "on_each_pair's_order": {"agree": 1, "disagree": 0}, "mean_difference": -0.135, "mean_absolute_difference_as_percent_of_the_mean_size": 8.3, "mean_absolute_difference_in_changes_between_members_as_percent_of_their_mean_size": 31.7}, "RPBE against r²SCAN+rVV10": {"on_each_member's_sign": {"agree": 2, "disagree": 0}, "on_each_pair's_order": {"agree": 1, "disagree": 0}, "mean_difference": 0.01, "mean_absolute_difference_as_percent_of_the_mean_size": 2.5, "mean_absolute_difference_in_changes_between_members_as_percent_of_their_mean_size": 13.3}}}, {"quantity": "the atom's binding energy in the deepest minimum that was found at the opening with the sheet's atoms in their places, from the free atom (positive where it binds), in eV", "methods_and_checks": ["Plane-wave PAW DFT in our DFT code, on a neutral, free-standing sheet. r²SCAN+rVV10 (in TaS₂ and NbS₂, rev-vdW-DF2) relaxed the minima and paths, which the learned potential PET-MAD-S 1.6 proposed, and the other functionals are single points at its structures. The barriers are unchecked, as we found no measured one for a metal's passage through a known opening. Against related measurements, mostly on supported sheets or bulk crystals, r²SCAN+rVV10 missed two of our marks. Taking a top under the free atom's energy plus 0.3 eV as passable, it gave 4 of 5 reported outcomes (3 of them inferred with DFT's help), but not the only one that was blocked, Au at bilayer silica. For K on graphene it gave a binding 46% (0.46 eV) stronger, and a height just over 7% lower, than those on graphite, against marks of 25% and 7%. It met our marks on 6 bond lengths in graphene's holes (1.2% off on average; 4 are EXAFS fits of N-doped carbon powders) and on adatoms' sites and magnetism (5 of 6 right, but not Co's site). The search can miss a lower path or minimum. A second one, with other random starts and twice the effort, moved 5 of 58 random cases' barriers by over 0.1 eV: one down by 0.4 eV (53%), and four up by 8 to 14%. Another learned potential led DFT to a barrier over 0.1 eV lower in 2 of 27 (by 4 to 5%), and to such a deeper minimum in 1 of 28 (by 7% of its binding). Cells about twice as large moved 10 barriers by 0.05 eV on average (1.5% of their mean, but 45% of the smallest), and their binding energies by up to 7%, though the cases that depend most on the k-mesh weren't among them. In 4 cases VASP, on the same structures, differed by up to 0.02 eV in the barrier (at most 8%) and up to 0.13 eV in the binding energy (29% of that one)."], "members": [{"member": "graphene", "r²SCAN+rVV10": 1.03, "HSE06+rVV10": 1.09, "rev-vdW-DF2": 1.2, "RPBE": 0.53}, {"member": "monolayer h-BN", "r²SCAN+rVV10": 0.64, "HSE06+rVV10": 0.6, "rev-vdW-DF2": 0.6, "RPBE": 0.14}], "agreement": {"margin": 0.1, "all methods": {"on_each_member's_sign": {"agree": 2, "disagree": 0}, "on_each_pair's_order": {"agree": 1, "disagree": 0}}, "HSE06+rVV10 against r²SCAN+rVV10": {"on_each_member's_sign": {"agree": 2, "disagree": 0}, "on_each_pair's_order": {"agree": 1, "disagree": 0}, "mean_difference": 0.01, "mean_absolute_difference_as_percent_of_the_mean_size": 6.0, "mean_absolute_difference_in_changes_between_members_as_percent_of_their_mean_size": 25.6}, "rev-vdW-DF2 against r²SCAN+rVV10": {"on_each_member's_sign": {"agree": 2, "disagree": 0}, "on_each_pair's_order": {"agree": 1, "disagree": 0}, "mean_difference": 0.065, "mean_absolute_difference_as_percent_of_the_mean_size": 12.6, "mean_absolute_difference_in_changes_between_members_as_percent_of_their_mean_size": 53.8}, "RPBE against r²SCAN+rVV10": {"on_each_member's_sign": {"agree": 2, "disagree": 0}, "on_each_pair's_order": {"agree": 1, "disagree": 0}, "mean_difference": -0.5, "mean_absolute_difference_as_percent_of_the_mean_size": 59.9, "mean_absolute_difference_in_changes_between_members_as_percent_of_their_mean_size": 0.0}}}]}